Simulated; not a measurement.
{"formula": "NaBaIr", "space_group": "R-3m", "property": "orbital make-up of the electronic states", "method": {"name": "r²SCAN, with Löwdin's projections of the states", "program": "our DFT code", "known_error": "In our tests on 61 crystals, our DFT code and VASP agreed within 0.05 eV on a centre and 1 point on a share nine times in ten, but another choice of orbitals often changes a share by 10 to 60% of itself, and typically moves a centre by 0.1 eV, or by 0.3 for an early metal's d and 0.7 for a metal's p."}, "notes": ["Our DFT code projects the states on free atoms' orbitals, made orthogonal by Löwdin's method, and our own script averages over energy, so counts and shares are approximate.", "A shell's centre is the mean energy of the middle 80% of its filled states, over all its element's atoms, and its marks are the means around their 10% and 90% points. Its count includes its share of the bonds, so a formally empty shell has one too.", "Energies are from the Fermi level, and states are counted down to −12 eV, or −17 for Ba 5p. A shell may have gaps between its marks, so its centre is a mean and needn't be a level. Weight in a distant band can pull a mark far out, and the centre too.", "Densities of states are of both spins, and are converged to about 5%, except beside narrow peaks and in dips. Those at the Fermi level are averaged over about 0.1 eV, so beside a steep edge they take in its tail.", "The rest of the states lies in shells that aren't named, such as most elements' outer s, or in no orbital, as between the atoms. Most metals' empty p shells aren't projected on, so their neighbours' counts and shares take in part of that weight.", "The empty d shell of Ba is projected on for the shares, and not for the counts.", "The d shell of Ba is wide enough to take in part of the neighbours' states, so its weight at the Fermi level can be too high.", "These states are calculated without spin–orbit coupling, which would split Ba 5p and Ir 5d.", "The remaining notes are on the crystal's structure and ground state.", "The magnetic orders were compared without spin–orbit coupling, which is strong on Ir, and can change which is lowest."], "caution": "The crystal's structure or ground state is in some doubt; see the notes after the results.", "values": {"filled_shells": {"Ba 5p": {"electrons_per_atom": 6.0, "centre_eV": -13.85, "lower_mark_eV": -14.1, "upper_mark_eV": -13.7}, "Ir 5d": {"electrons_per_atom": 8.2, "centre_eV": -2.71, "lower_mark_eV": -4.5, "upper_mark_eV": -0.7}}, "states_at_the_fermi_level_per_eV_per_atom": 0.65, "mean_states_per_eV_per_atom_in_ranges_from_the_fermi_level": {"−1.5 to 0 eV": 0.83, "−0.3 to 0 eV": 0.73, "0 to 0.3 eV": 0.65, "0 to 1.5 eV": 0.74}, "shares_at_the_fermi_level_percent": {"Ir 5d": 44, "Ba 5d": 21, "the rest": 35}, "states_at_the_fermi_level_per_eV_per_atom_of_its_element": {"Ba 5d": 0.4, "Ir 5d": 0.86}}, "structure": {"cell": {"a": 4.367, "c": 43.43}, "sites": [["Na", "6c", 0, 0, 0.1989], ["Ba", "6c", 0, 0, 0.0492], ["Ir", "6c", 0, 0, 0.3333]], "relaxed_in": "r²SCAN", "starting_structure": "a calculated one from the Alexandria database"}, "ground_state": {"method": "r²SCAN", "program": "our DFT code", "energy_above_hull_meV_per_atom": 24, "magnetic_order": "antiferromagnetic", "kind_of_order_is_decided_in_this_method": false}, "notes_on_the_results": {"notes": ["Within 1.5 eV of the Fermi level the density of states, per eV and atom and averaged over about 0.1 eV, is highest (1.09) at −1.35 eV. It stays above half of that from −2.73 to +1.43 eV, which reaches beyond those 1.5 eV. Within 1.5 eV of the Fermi level it is lowest (0.44) at the upper end of that range.", "The remaining notes are on the crystal's structure and ground state.", "The magnetic order is undecided, since the lowest states are too close to rank with confidence. DFT often gives a metal weak moments that the real one lacks, so this one's may not be real."]}, "run_times": {"this_property": ["Our DFT code, r²SCAN single point with density of states, 2 runs (12 atoms, 9×9×9 k-mesh, 17×17×17 k-mesh for the density of states, spin-polarised): 3.7 to 5.0 min each on 16 vCPUs (Intel Xeon).", "Of these, the runs added for the analysis of the shells (methods run: r²SCAN) used 80 vCPU-minutes.", "Of these, the runs added for the analysis of the Fermi level (methods run: r²SCAN) used 60 vCPU-minutes.", "A calculation may also rest on runs that weren't added for it."]}}